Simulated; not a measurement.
{"formula": "FrAmCl6", "space_group": "R-3m", "property": "Bader charges", "method": {"name": "r²SCAN+rVV10, with Bader's analysis of the density", "program": "our DFT code", "known_error": "In our tests on over 100 crystals, our DFT code's and VASP's mean charges of an element differed by 0.01 e in the median, and by about 0.3 e at most, in perchlorates, where our DFT code's match a calculation with all the electrons."}, "notes": ["A Bader charge is not an oxidation state: in a salt it's usually smaller, and in an alloy it also counts how the atoms share the space.", "Our own script averages the atoms' charges, and gives any maximum of the density on a bond between two like atoms of a non-metal or metalloid to those atoms.", "The values leave out spin–orbit coupling.", "The remaining notes are on the crystal's structure and ground state.", "Nearly all the compounds of Am and Fr from which the hull is built are copies of like elements' compounds, so a missing competing phase is likelier than usual.", "A partly filled 5f shell has several states in r²SCAN, and a calculation can end in one that is up to 0.1 eV per atom above the lowest, with another gap and another ranking of the magnetic orders. In our tests against measurement, r²SCAN bound trivalent americium too weakly, by about 0.8 eV for each Am atom, and tetravalent by 0.4. So it can make americium divalent where it really isn't.", "The ground state's moments on americium are the spins alone, without the orbital moments that spin–orbit coupling brings. In trivalent americium, the usual kind, the orbital moment cancels the spin, so americium may really have no moment.", "r²SCAN puts the filled 5f levels of americium too high and the empty ones too low, so the real gap may be much wider than r²SCAN's, as it was by 1.5 to 2 eV in our tests of three dioxides.", "r²SCAN+rVV10 can choose the wrong magnetic order, or give one to a crystal that really has none."], "values": {"mean_charges_e": {"Fr": 0.91, "Am": 2.14, "Cl": -0.51}, "mean_basin_volumes_Å3": {"Fr": 40.2, "Am": 16.6, "Cl": 33.2}}, "structure": {"cell": {"a": 9.871, "c": 9.12}, "sites": [["Fr", "3a", 0, 0, 0], ["Am", "3b", 0, 0, 0.5], ["Cl", "18h", 0.1191, 0.8809, 0.6621]], "relaxed_in": "r²SCAN+rVV10", "starting_structure": "a guess, made by putting other elements into another crystal's structure, with its cell estimated from like compounds, by learned potentials and a fit to DFT's volumes"}, "ground_state": {"method": "r²SCAN+rVV10", "program": "our DFT code", "energy_above_hull_meV_per_atom": 89, "magnetic_order": "antiferromagnetic"}, "run_times": {"this_property": ["Our DFT code, r²SCAN+rVV10 single point with Bader charges (16 atoms, 80 k-points, spin-polarised): 76 s on 16 vCPUs (Intel Xeon)."]}}